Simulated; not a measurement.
{"formula": "BiTeI", "space_group": "P2_1/m", "property": "point defect", "of": {"defect": "interstitial Bi"}, "method": {"name": "r²SCAN+rVV10 supercell at one k-point, searched from several starting structures in PBEsol, corrected for its size, and set against HSE06's band edges", "program": "VASP 6.6.1, with our DFT code for the band edges and the permittivity, and pydefect 0.10.1 for the correction"}, "notes": ["Charges from +3 to −1 were calculated, in a supercell of 48 atoms whose images lie 13.5 Å apart. There, at one mean-value k-point, away from Γ, VASP relaxed 21 defect structures with PBEsol, and then, with r²SCAN+rVV10, the best at each charge that the defect held. A relaxation stops, often at its first step in the second functional, once it is predicted to gain under 4 meV more in the first or 8 meV in the second, and that gain is counted. One that runs out of steps may have up to 50 meV left. The size correction (after Kumagai and Oba) uses a static permittivity of 8 to 36 by axis.", "Each charge's spin was chosen at a k-point that splits degenerate levels, and in PBEsol unless another came close there, so a higher one may be the true one. Only its likeliest places were calculated, so a lower one may have been missed. Only the nearest neighbours are listed, so longer bonds may be left out.", "The remaining notes are on the crystal's structure and ground state.", "Without spin–orbit coupling, the gap in r²SCAN+rVV10 of a compound of Pb, Bi or Po can be far wider than the real one, as it is in PbTe and Bi₂Te₃.", "With spin–orbit coupling a gap in r²SCAN+rVV10 is usually too narrow, so it needn't be nearer the real one than the gap without."], "caution": "Some of these results are doubtful; see the notes after them.", "values": {"host_band_gap_eV": 1.73, "stable_charges": [3, 2], "further_charges_may_be_stable": true, "transition_levels": [{"charges": "+3/+2", "above_valence_band_eV": null, "below_conduction_band_eV": null}], "formation_energy_with_fermi_level_at_valence_band_top_eV": {"+3": -1.39, "+2": null}, "formation_energy_with_fermi_level_in_mid_gap_eV": 1.21, "growth_for_these_energies": {"chemical_potentials_from_elements_at_0_K_eV": {"Bi": -0.04}, "in_equilibrium_with": ["solid Bi₂Te₃ from the Materials Project", "solid Bi₄Te₃ from the Materials Project"]}, "unpaired_electrons": {"+3": 0, "+2": 1}}, "structure": {"cell": {"a": 6.97, "b": 4.36, "c": 7.677, "beta": 90.81}, "sites": [["Bi", "2e", 0.0129, 0.25, 0.2288], ["Te", "2e", 0.7359, 0.25, 0.9208], ["I", "2e", 0.273, 0.25, 0.5887]], "relaxed_in": "r²SCAN+rVV10", "starting_structure": "a calculated one from the Alexandria database"}, "ground_state": {"method": "r²SCAN+rVV10", "program": "our DFT code", "energy_above_hull_meV_per_atom": 10, "magnetic_order": "none"}, "notes_on_the_results": {"notes": ["From another starting structure this defect rearranged the whole cell, so a lower form exists, its energies are upper limits, and its levels may be wrong.", "Aligned by the mean electrostatic potential, HSE06's valence-band top lies 0.19 eV below r²SCAN+rVV10's, and its conduction-band bottom 0.07 eV above r²SCAN+rVV10's, whose gap is 1.46 eV with the supercell's settings. These values leave out spin–orbit coupling, which narrows the ground state's gap by 1.02 eV. Unless it is said below, a deep level stays put while those edges move, so its depth changes by that edge's shift.", "At a charge of +3, it has 3 Te at 3.04 Å and 3 I at 3.14 to 3.18 Å. At a charge of −1, it has 3 I at 2.85 to 3.43 Å and 2 Bi at 3.05 to 3.10 Å, and one I atom has moved 1.6 Å away from it. At a charge of +2 the defect has the localised electron. 37% of its orbital is on one Bi, with 8% on one I, 14% in all on two more Bi and 7% on one Te, up to 5.7 Å away. The first Bi's 3 bonds to Te, of 3.04 Å, change by between −0.02 and +0.18 Å, and its 3 bonds to I, of 3.14 to 3.18 Å, lengthen by between 0.00 and 0.15 Å.", "At a charge of +1 it or the atoms near it can rearrange, but the best such structure that was found misses being stable by 0.02 eV where it comes nearest: it has 1 Bi at 3.03 Å, 3 Te at 3.07 to 3.68 Å and 3 I at 3.09 to 3.35 Å, and one I atom has moved 0.8 Å away from it.", "By these energies the crystal can't form from I₂ at 1000 K and 1 bar (−1.06 eV for I), so the growth that needs the least of that gas is taken, whether or not it is the best. From its element at 0 K, whatever else that would form, it costs 0.04 eV less.", "The following capture's numbers are only for information, and aren't settled, since the energy of one of its two charges isn't. At a charge of −1 the defect can capture a hole from the valence-band top, which frees 1.06 eV. The atoms then move, by 6.1 amu^½ Å in mass-weighted distance, and give 0.29 eV to phonons, so the emission peaks at 0.77 eV. Of that relaxation, 0.09 eV is the correction for the cell's size, mostly for the ions' polarisation beyond it. The motion and its forces are only those within the cell. By the forces that set off that motion, the phonons' mean energy is 11 meV, and so the Huang–Rhys factor is 27. That makes the band 0.13 eV wide at half its height in the cold, and 0.29 eV at 300 K. The two states' parabolas cross 0.50 eV up, which is the classical barrier to capture without light. Any error in HSE06's gap passes into these energies. This capture is at the level (0/−1), 1.06 eV above the valence-band top and 0.67 eV below the conduction-band bottom. That isn't among the levels above, since the state at a charge of 0 misses being stable by 0.17 eV where it comes nearest. In that state, with one unpaired electron and 60% of the atoms' spin on one Bi and one Te, it has 3 I at 2.85 to 3.27 Å and 2 Bi at 3.13 Å, and one I atom has moved 1.5 Å away from it.", "The search stops at a charge of +3, though the defect has more electrons to lose. So a level may be missing, and the formation energy too high where the Fermi level is low.", "At a charge of +2 the electron is loosely trapped. In our tests such ones came out up to 1.1 eV deeper than in HSE06, so that charge's energy and levels aren't settled. Whether a charge more negative than +2 is stable isn't known, since that turns on an energy that this method can't give.", "These numbers aren't settled, and are only for information. With the Fermi level at the valence-band top, the formation energy came out at −0.21 eV at a charge of +2, 1.04 eV at +1, 2.42 eV at 0 and 3.49 eV at −1. A localised carrier's energy is from an orbital of the distorted cell without it, and moves with its band edge from r²SCAN to HSE06. Counted from the valence-band top, the runs put the level (+3/+2) at 1.18 eV and the level (+2/−1) at 1.23 eV.", "With the Fermi level less than 0.46 eV above the valence-band top its energy is below zero, so it would form until it had pushed the Fermi level back.", "The remark that a lower form exists rests on a run at a charge of +5, beyond the charges that were calculated here. So a further charge may be stable, but that doesn't show a lower form at any of these.", "The remaining notes are on the crystal's structure and ground state.", "The crystal lies 10 meV per atom above another structure of this formula, one from the Materials Project in space group P3m1."], "on_the_method": {"known_error": "This sort of defect wasn't checked systematically, but donors' levels deeper than 0.1 eV were 0.4 eV from measured ones on average, and anion vacancies' 0.6 eV; formation energies were 0.5 eV off for Schottky and Frenkel pairs, nearly all in halides, and a like calculation of neutral oxygen vacancies was 0.8 eV off."}}, "run_times": {"this_property": ["Our DFT code, r²SCAN single point, 2 runs (6 atoms): 10 s (48 k-points) and 14 s (168 k-points) on 4 vCPUs (Intel Xeon).", "Our DFT code, r²SCAN single point with band energies, 4 runs (6 atoms): from 11 s (105 k-points, bands at 4 k-points) to 26 s (48 k-points, bands at 95 k-points) on 4 vCPUs (Intel Xeon), summing to 65 s.", "Our DFT code, HSE06 single point with band energies (6 atoms, 48 k-points, bands at 5 k-points): 60 s on 16 vCPUs (AMD EPYC).", "Our DFT code, r²SCAN DFPT Γ-point phonons, permittivity and Born charges with their ground state (6 atoms, 72 k-points, 270-point k-mesh for the density and further k-points of its own for the field's response): 55 s on 16 vCPUs (AMD EPYC).", "pydefect, finite-size charge corrections, 29 runs: 2 to 7 s each on 4 vCPUs, summing to 1.8 min.", "Its runs, timed or not, include those on the perfect crystal, and any on an element, but not those behind its hull of competing phases."]}}